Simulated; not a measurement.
{"formula": "P", "space_group": "P-1", "property": "electronic permittivity and Born charges", "method": {"name": "HSE06 perturbation theory, with the ions held, on the structure from r²SCAN+rVV10", "program": "dft", "known_error": "In our tests of HSE06 on 19 crystals without moments, the electronic permittivity was typically 2% from the measured one, and at worst 35% too low."}, "notes": ["Those differ slightly, which adds to the error of any difference between the runs, and can by itself fail a check.", "The indices and the reflectance, at normal incidence, hold well below the gap and above the vibrations, and the polarisability is by Clausius and Mossotti's relation. A single permittivity is a mean over directions, and the single index and the reflectance follow from the mean electronic permittivity. The principal indices are listed lowest first, and the birefringence is their spread.", "Tensors have x along a and y in the plane of a and b, and a Born tensor is that of the atom at its site's listed position, with a row for each direction of the field. An element's sites are numbered in the structure's order.", "The structure's stability wasn't tested in HSE06.", "The remaining notes are on the crystal's structure and ground state.", "The gap in r²SCAN+rVV10 is typically 20 to 30% too narrow, by our tests."], "caution": "Some of these results are doubtful; see the notes after them.", "structure": {"cell": {"a": 7.134, "b": 11.684, "c": 12.376, "alpha": 105.01, "beta": 107.13, "gamma": 96.34}, "sites": [["P", "2i", 0.0042, 0.4296, 0.3366], ["P", "2i", 0.0362, 0.9495, 0.4209], ["P", "2i", 0.0379, 0.1029, 0.3457], ["P", "2i", 0.0369, 0.4732, 0.7955], ["P", "2i", 0.0467, 0.9887, 0.8463], ["P", "2i", 0.0822, 0.4172, 0.0656], ["P", "2i", 0.1193, 0.8342, 0.9082], ["P", "2i", 0.181, 0.2699, 0.1344], ["P", "2i", 0.2305, 0.6585, 0.3328], ["P", "2i", 0.2344, 0.8273, 0.6478], ["P", "2i", 0.2422, 0.7243, 0.7733], ["P", "2i", 0.2506, 0.1858, 0.6565], ["P", "2i", 0.2574, 0.7756, 0.2233], ["P", "2i", 0.2898, 0.3689, 0.3291], ["P", "2i", 0.2981, 0.2406, 0.8481], ["P", "2i", 0.3635, 0.0808, 0.9054], ["P", "2i", 0.3842, 0.6705, 0.089], ["P", "2i", 0.4038, 0.499, 0.129], ["P", "2i", 0.4627, 0.5449, 0.3249], ["P", "2i", 0.4889, 0.9737, 0.7723], ["P", "2i", 0.489, 0.0825, 0.65]], "relaxed_in": "r²SCAN+rVV10", "starting_structure": "a calculated one from the Materials Project"}, "values": {"electronic_permittivity": 7.35, "refractive_index": 2.71, "principal_refractive_indices": [2.417, 2.59, 3.084], "birefringence": 0.667, "reflectance_below_the_gap": 0.213, "electronic_polarisability_Å3_per_formula_unit": 3.6, "electronic_permittivity_tensor": [[6.74, 1.4, 0.34], [1.4, 8.8, -0.13], [0.34, -0.13, 6.52]], "born_charges_e": [{"site": "P1", "mean": -0.03, "tensor": [[0.03, 0.11, -0.08], [0.27, 0.03, 0.04], [0, -0.05, -0.15]]}, {"site": "P2", "mean": 0.18, "tensor": [[0.16, -0.19, 0.32], [-0.16, -0.02, -0.2], [0.39, -0.22, 0.41]]}, {"site": "P3", "mean": -0.35, "tensor": [[-0.24, -0.33, -0.15], [-0.3, -0.66, -0.03], [-0.11, -0.33, -0.15]]}, {"site": "P4", "mean": 0.07, "tensor": [[-0.03, -0.02, 0.1], [0.01, 0.02, -0.21], [0.1, -0.13, 0.21]]}, {"site": "P5", "mean": 0.25, "tensor": [[0.43, 0.03, -0.07], [0.15, 0.18, -0.03], [-0.27, 0.18, 0.14]]}, {"site": "P6", "mean": 0.06, "tensor": [[-0.19, -0.04, 0.21], [-0.13, 0.08, -0.23], [0.05, -0.18, 0.28]]}, {"site": "P7", "mean": 0.02, "tensor": [[-0.15, 0.11, -0.07], [0.12, 0.2, -0.06], [-0.05, -0.02, 0.02]]}, {"site": "P8", "mean": -0.02, "tensor": [[0.12, 0.01, -0.03], [0.08, 0.13, 0.34], [-0.25, 0.16, -0.31]]}, {"site": "P9", "mean": -0.02, "tensor": [[-0.18, 0.14, -0.13], [0, 0.23, 0.14], [0.07, 0.08, -0.11]]}, {"site": "P10", "mean": 0.1, "tensor": [[-0.04, 0.1, 0.04], [0.07, 0.23, 0.15], [0.15, 0.05, 0.1]]}, {"site": "P11", "mean": 0.03, "tensor": [[0.02, 0.06, 0.08], [0.03, 0.14, -0.11], [0, -0.09, -0.07]]}, {"site": "P12", "mean": -0.33, "tensor": [[-0.22, -0.29, 0.03], [-0.29, -0.62, 0.14], [0.16, 0.31, -0.16]]}, {"site": "P13", "mean": 0.04, "tensor": [[0.07, 0.01, 0.18], [0.05, 0.08, 0.07], [0, 0.15, -0.04]]}, {"site": "P14", "mean": -0.14, "tensor": [[-0.17, -0.29, -0.03], [0, -0.26, 0.07], [-0.02, -0.3, 0]]}, {"site": "P15", "mean": 0.19, "tensor": [[0.08, -0.09, -0.17], [-0.29, 0.49, 0.04], [-0.32, 0.16, -0.01]]}, {"site": "P16", "mean": -0.09, "tensor": [[-0.23, 0.16, 0.01], [0.16, -0.04, 0.02], [-0.16, 0.12, -0.01]]}, {"site": "P17", "mean": 0.1, "tensor": [[0.18, 0.13, 0.04], [0.23, -0.1, 0.2], [0.09, 0.08, 0.21]]}, {"site": "P18", "mean": 0.04, "tensor": [[0.26, 0.12, -0.15], [0.07, 0.14, -0.16], [-0.16, 0.09, -0.29]]}, {"site": "P19", "mean": -0.11, "tensor": [[0.01, 0.03, -0.02], [-0.25, -0.35, -0.04], [0.2, 0.19, 0.01]]}, {"site": "P20", "mean": -0.08, "tensor": [[-0.01, 0.04, 0.1], [0.01, -0.02, -0.01], [0.15, -0.06, -0.19]]}, {"site": "P21", "mean": 0.1, "tensor": [[0.07, 0.19, -0.23], [0.16, 0.12, -0.14], [-0.02, -0.18, 0.1]]}]}, "measured": ["Measured on P (I-43m): refractive index 2.1442 (at 589 nm, isotropic form).", "Measured on P (yellow, I-43m): refractive index 2.1442 (at 589 nm, 298 K).", "Measured on P (black phosphorus, Cmce): size of the birefringence 0.245 (at 520 nm)."], "ground_state": {"method": "r²SCAN+rVV10", "program": "dft", "energy_above_hull_meV_per_atom": 0, "magnetic_order": "none"}, "notes_on_the_results": {"notes": ["The field's k-mesh was a little too coarse. So HSE06's response is corrected by two thirds of the change that r²SCAN shows from that mesh to a converged one, since HSE06's electronic permittivity changed by about that share in our tests. Uncorrected, the mean electronic permittivity is 7.29."]}, "run_times": {"this_property": ["HSE06 single point (42 atoms, 8 k-points): 51 s on 16 vCPUs (AMD EPYC).", "HSE06 DFPT permittivity and Born charges with their ground state, 2 runs (42 atoms): 34 min (8 k-points) and 3.6 h (24 k-points) on 32 vCPUs (AMD EPYC).", "r²SCAN DFPT permittivity and Born charges with their ground state, 2 runs (42 atoms): 2.4 min (8 k-points) and 7.2 min (24 k-points) on 16 vCPUs (AMD EPYC).", "r²SCAN DFPT permittivity and Born charges with their ground state (42 atoms, 24 k-points, further k-points of its own for the field's response): 2.6 min on 16 vCPUs (AMD EPYC).", "Together these used 137 vCPU-hours."]}}